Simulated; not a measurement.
{"formula": "BiCuPtS3", "space_group": "P2_12_12_1", "property": "surface energy and band edges", "of": {"face": "(0 1 0)", "termination": "BiCuPtS3, with BiCuPtS3 at 1.93 Å beneath it as cut"}, "method": {"name": "r²SCAN on a slab, with HSE06 for the band edges that are marked so", "program": "dft", "known_error": "In our tests on ten faces, ionisation energies were on average 0.4 eV off in HSE06 and 0.8 in r²SCAN, and up to 1.1 and 1.7 too low (MgO), and seven faces' affinities 0.3 and 0.4 eV off on average, and up to 0.9 and 1.2; the surface energy is untested."}, "notes": ["The band edges are the crystal's own, and leave out the face's states in the gap.", "The cut breaks 3.2 Bi–S (2.70 Å), 3.2 Cu–S (2.27 Å) and 3.2 Pt–S (2.34 Å) bonds per nm², besides 3.2 Bi–Pt (3.21 Å) contacts, for the two new faces together.", "The slab is bare and stoichiometric. A learned potential (PET-OMat) chose its cut and starting positions, from which r²SCAN relaxed it, with its middle held. A reconstruction may have been missed.", "The remaining notes are on the crystal's structure and ground state.", "The ground state's band edges weren't searched for again with spin–orbit coupling, so its gap with that may be too wide. The ground state's two gaps alone don't show whether spin–orbit coupling has inverted the bands.", "r²SCAN puts Cu's and Ag's filled d levels too high, so such a compound's gap is typically 0.6 to 1.1 eV too narrow, and can close.", "With spin–orbit coupling a gap in r²SCAN is usually too narrow, unless the bands are inverted, so it needn't be nearer the real one than the gap without."], "caution": "Some of these results are doubtful; see the notes after them.", "values": {"surface_energy_J_per_m2": 0.72, "ionisation_energy_eV": 5.25, "electron_affinity_eV": 4.57, "ionisation_energy_hse06_eV": 5.69, "electron_affinity_hse06_eV": 4.41, "gap_at_face_eV": 0.36, "empty_surface_states_below_conduction_bottom_eV": 0.32, "tensile_surface_stress_averaged_over_directions_N_per_m": 0.8, "outer_atoms_move_out_from_slab_middle_A": {"S": {"least": 0.04, "greatest": 0.18}, "Pt": -0.22, "Bi": -0.23, "Cu": -0.48}}, "structure": {"cell": {"a": 4.951, "b": 7.755, "c": 12.642}, "sites": [["Bi", "4a", 0.0901, 0.1191, 0.1307], ["Cu", "4a", 0.0226, 0.119, 0.4389], ["Pt", "4a", 0.0049, 0.6324, 0.7496], ["S", "4a", 0.2342, 0.6357, 0.9127], ["S", "4a", 0.2392, 0.1266, 0.9109], ["S", "4a", 0.2379, 0.3809, 0.704]], "relaxed_in": "r²SCAN", "starting_structure": "a calculated one from the Materials Project", "slab": {"atoms": 72, "thickness_A": 23.3, "surface_cell": {"a": 4.95, "b": 12.64, "gamma": 90.0}}}, "ground_state": {"method": "r²SCAN", "program": "dft", "energy_above_hull_meV_per_atom": 0, "magnetic_order": "none"}, "notes_on_the_results": {"notes": ["The values leave out spin–orbit coupling, which takes the crystal's gap from 0.68 to 0.47 eV, and can move both band edges. If it inverts the bands, the real face may have states that cross the gap.", "Another cut of this face gives 0.71 J/m²."]}, "run_times": {"this_property": ["The learned potential PET-OMat, first guess at the structure, which DFT may not use (24 atoms): 7 s on 4 vCPUs (Intel Xeon).", "The learned potential PET-OMat, screening and relaxations of candidate slabs, 3 runs (at most 128 atoms): from 51 s (1 face) to 6.6 min (15 faces) on 16 vCPUs (AMD EPYC), summing to 9.1 min.", "r²SCAN relaxation in a fixed cell (24 atoms, 15 k-points, cell with vacuum, 5 steps): 37 s on 4 vCPUs (AMD EPYC).", "r²SCAN relaxation in a fixed cell, 8 runs (cell with vacuum): from 30 s (48 atoms, 10 k-points, 6 steps) to 3.3 min (120 atoms, 6 k-points, 6 steps) on 16 vCPUs, summing to 10 min.", "r²SCAN single point, 3 runs (24 atoms): from 17 s (12 k-points, cell with vacuum) to 77 s (24 k-points, cell with vacuum) on 4 vCPUs, summing to 2.2 min.", "r²SCAN single point, 13 runs: from 13 s (24 atoms, 90 k-points) to 1.9 min (72 atoms, 12 k-points, cell with vacuum) on 16 vCPUs, summing to 11 min.", "r²SCAN single point with band energies, 4 runs (cell with vacuum): from 50 s (48 atoms, 24 k-points, bands at 22 k-points) to 5.5 min (120 atoms, 12 k-points, bands at 14 k-points) on 16 vCPUs, summing to 10 min.", "r²SCAN single point with band energies, 2 runs (24 atoms, bands at 1 k-point): 28 s (54 k-points) and 29 s (48 k-points) on 4 vCPUs (AMD EPYC).", "HSE06 single point with band energies (24 atoms, 54 k-points, bands at 7 k-points): 84 s on 32 vCPUs (AMD EPYC).", "HSE06 single point, 4 runs (cell with vacuum): from 48 s (24 atoms, 12 k-points) to 9.3 min (72 atoms, 6 k-points) on 16 vCPUs (AMD EPYC), summing to 15 min.", "Together these used 16 vCPU-hours.", "These runs were for 5 cuts of its faces together."]}}